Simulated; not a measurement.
{"formula": "CaSbS3", "space_group": "Pnma", "property": "orbital make-up of the electronic states", "method": {"name": "r²SCAN, with Löwdin's projections of the states", "program": "our DFT code", "known_error": "In our tests on 61 crystals, our DFT code and VASP agreed within 0.05 eV on a centre and 1 point on a share nine times in ten, but another choice of orbitals often changes a share by 10 to 60% of itself, and typically moves a centre by 0.1 eV, or by 0.3 for an early metal's d and 0.7 for a metal's p."}, "notes": ["Our DFT code projects the states on free atoms' orbitals, made orthogonal by Löwdin's method, and our own script averages over energy, so counts and shares are approximate.", "A shell's centre is the mean energy of the middle 80% of its filled states, over all its element's atoms, and its marks are the means around their 10% and 90% points. Its count includes its share of the bonds, so a formally empty shell has one too.", "Energies are from the Fermi level, and states are counted down to −17 eV. A shell may have gaps between its marks, so its centre is a mean and needn't be a level. Weight in a distant band can pull a mark far out, and the centre too.", "Densities of states are of both spins, and are converged to about 5%, except beside narrow peaks and in dips. Those at the Fermi level are averaged over about 0.1 eV, so beside a steep edge they take in its tail.", "The rest of the states lies in shells that aren't named, such as most elements' outer s, or in no orbital, as between the atoms. Most metals' empty p shells aren't projected on, so their neighbours' counts and shares take in part of that weight.", "The empty d shell of Ca is projected on for the shares, and not for the counts.", "The d shell of Ca is wide enough to take in part of the neighbours' states, so its weight at the Fermi level can be too high.", "These states are calculated without spin–orbit coupling, which would split Sb 5p."], "values": {"filled_shells": {"Sb 5s": {"electrons_per_atom": 1.7, "centre_eV": -9.4, "lower_mark_eV": -14.7, "upper_mark_eV": -1.5}, "Sb 5p": {"electrons_per_atom": 2.4, "centre_eV": null, "lower_mark_eV": null, "upper_mark_eV": -2.7}, "S 3p": {"electrons_per_atom": 4.8, "centre_eV": -3.26, "lower_mark_eV": -6.1, "upper_mark_eV": -1.5}}, "states_at_the_fermi_level_per_eV_per_atom": 0.21, "mean_states_per_eV_per_atom_in_ranges_from_the_fermi_level": {"−1.5 to 0 eV": 0.19, "−0.3 to 0 eV": 0.15, "0 to 0.3 eV": 0.32, "0 to 1.5 eV": 0.14}, "shares_at_the_fermi_level_percent": {"S 3p": 66, "Sb 5s": 21, "Sb 5p": 5, "Ca 3d": 3, "the rest": 5}, "states_at_the_fermi_level_per_eV_per_atom_of_its_element": {"Ca 3d": 0.029, "Sb 5s": 0.22, "Sb 5p": 0.055, "S 3p": 0.23}}, "structure": {"cell": {"a": 7.763, "b": 3.983, "c": 14.211}, "sites": [["Ca", "4c", 0.0858, 0.25, 0.1803], ["Sb", "4c", 0.3311, 0.25, 0.935], ["S", "4c", 0.19, 0.25, 0.779], ["S", "4c", 0.3618, 0.25, 0.4971], ["S", "4c", 0.4608, 0.25, 0.117]], "relaxed_in": "r²SCAN", "starting_structure": "a calculated one from the Alexandria database"}, "ground_state": {"method": "r²SCAN", "program": "our DFT code", "energy_above_hull_meV_per_atom": 104, "magnetic_order": "none"}, "notes_on_the_results": {"notes": ["Part of Sb 5p lies far down, among the s bands, which pull its lower mark down to −13.6 eV, and can pull its centre too, which comes out at −6.19 eV, so neither is given as a value.", "Within 1.5 eV of the Fermi level the density of states, per eV and atom and averaged over about 0.1 eV, is highest (0.46) at the lower end of that range. Unaveraged, it is under 0.002, as in a gap or a very light band, from about +0.81 to +1.36 eV."]}, "run_times": {"this_property": ["Our DFT code, r²SCAN single point with density of states, 2 runs (20 atoms, 135 k-points, 765-point k-mesh for the density of states): 53 s to 1.7 min each on 16 vCPUs (Intel Xeon).", "Of these, the runs added for the analysis of the shells (methods run: r²SCAN) used 14 vCPU-minutes.", "Of these, the runs added for the analysis of the Fermi level (methods run: r²SCAN) used 27 vCPU-minutes.", "A calculation may also rest on runs that weren't added for it."]}}